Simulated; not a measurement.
{"formula": "Li5RhO4", "space_group": "P2/m", "property": "refractive index and optical absorption", "method": {"name": "r²SCAN by independent particles, moved to HSE06's gap, without excitons, local fields, phonons or spin–orbit coupling", "program": "dft", "known_error": "In our tests on 54 crystals with direct gaps over 1.2 eV, it missed the refractive index measured below the gap by 3% on average, while Abbe numbers were about a quarter too high, and absorption near the edge was often only half the measured."}, "notes": ["If this gap lies between the filled and the empty d levels of Rh, excitations within that shell can absorb light far below it.", "The onsets share the error of HSE06's gap. In our tests on 13 compounds of Ru, Rh or Os without moments, to which it gave under 2.3 eV, HSE06's gap was always wider than the measured one, by 0.35 eV on average.", "Coordinates of k are in the reciprocal axes of the conventional cell.", "The remaining notes are on the crystal's structure and ground state.", "In our tests on compounds of Rh, Ir, Pd, Pt or Au with oxygen or a halogen, the gap in r²SCAN was typically 30 to 50% narrower than HSE06's, which may itself be too wide."], "structure": {"cell": {"a": 4.956, "b": 3.153, "c": 5.341, "beta": 90.69}, "sites": [["Li", "1a", 0, 0, 0], ["Li", "2m", 0.3659, 0, 0.6766], ["Li", "2n", 0.3403, 0.5, 0.1562], ["Rh", "1f", 0, 0.5, 0.5], ["O", "2m", 0.2215, 0, 0.343], ["O", "2n", 0.2525, 0.5, 0.8205]], "relaxed_in": "r²SCAN", "starting_structure": "a calculated one from the Open Quantum Materials Database"}, "values": {"refractive_index_at_long_wavelengths": 2.0, "electronic_permittivity": 4.02, "refractive_index_at_589_nm": 2.07, "refractive_index_at_589_nm_by_polarisation": {"at 42° from c": 2.01, "at 43° from a": 2.07, "along b": 2.12}, "birefringence_at_long_wavelengths": 0.101, "birefringence_at_589_nm": 0.115, "abbe_number": 21, "onset_of_direct_absorption_at_1_per_μm_eV": 3.65, "onset_above_band_gap_eV": 0.31, "onset_of_direct_absorption_at_10_per_μm_eV": 3.84, "direct_absorption_at_589_nm_per_μm": 0, "efficiency_of_an_ideal_solar_cell_0.5_μm_thick_by_direct_absorption_percent": 1.0}, "ground_state": {"method": "r²SCAN", "program": "dft", "energy_above_hull_meV_per_atom": 12, "magnetic_order": "none"}, "notes_on_the_results": {"notes": ["Every transition is moved up by 1.50 eV, which makes the least direct gap 3.34 eV, as in HSE06. That is also its band gap.", "The transition across r²SCAN's least direct gap, at the zone-boundary point k = (0.5, 0, −0.5), is forbidden or nearly so: its Kane energy 2|p|²/m is under 0.01 eV. The first transition at that point whose mean Kane energy is 1 eV or more lies 2.38 eV higher.", "Direct absorption that is under 1 per μm, but can still matter in a thick piece, begins at the least direct gap of 3.34 eV.", "Some polarisation reaches 1 per μm at 3.62 eV, and at 3.75 eV all of them do, a spread of 0.13 eV. The first polarisation lies at 37° from a and the last along b, 90° apart.", "Up to 10 eV, the mean ε₂, smoothed by 0.1 eV, has peaks of 2.0 at 4.9 eV, 5.1 at 5.9 eV, 6.2 at 7.1 eV and 3.2 at 8.5 eV."]}, "run_times": {"this_property": ["HSE06 single point with band energies (10 atoms, 128 k-points, bands at 1 k-point): 8 s on 16 vCPUs (Intel Xeon).", "r²SCAN single point with independent-particle optics (10 atoms, 192 k-points, 96-point k-mesh for the optics, 56 bands, k·p interpolation between the k-points): 46 s on 4 vCPUs (Intel Xeon).", "r²SCAN single point with independent-particle optics (10 atoms, 192 k-points, 1 k-point for the optics, 19 empty bands): 19 s on 4 vCPUs (Intel Xeon).", "Together these used 6.5 vCPU-minutes."]}}